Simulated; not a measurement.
{"formula": "Mo2CrPd8", "space_group": "C2/m", "property": "electric field gradients and quadrupole couplings", "method": {"name": "r²SCAN", "program": "our DFT code", "known_error": "In our tests on 74 crystals, none a known magnet or with a U, 83 quadrupole couplings lay typically 10% from the measured ones, but small ones can be far off, and in four salts with nearly degenerate d orbitals Fe's Mössbauer splittings were mostly 1.6 to 3 times too large."}, "notes": ["The gradients are for atoms at rest. Vzz is the tensor's principal value of largest size. A coupling is the size of eQVzz/h, for the isotope's tabulated quadrupole moment Q (Stone, IAEA, INDC(NDS)-0833, 2021). A site's number counts its element's sites in the structure's order.", "The gradients are those of the magnetic state, whose order, uneven filling of the orbitals or slight distortion can give a site a gradient or an asymmetry that the structure's symmetry forbids. Where it makes a site's atoms differ, the largest is given. An NQR line leaves out the hyperfine field of that order, which would split it.", "The remaining notes are on the crystal's structure and ground state.", "r²SCAN puts the magnetic metals Cr, Fe and Co too low in energy beside many of their compounds, so one that has been made can seem unstable, most of all where that element is among its competing phases.", "r²SCAN can give a metal moments that are too large, or that the real one lacks, and can choose the wrong order."], "caution": "Some of these results are doubtful; see the notes after them.", "structure": {"cell": {"a": 14.171, "b": 3.881, "c": 6.162, "beta": 104.74}, "sites": [["Mo", "4i", 0.2715, 0, 0.375], ["Cr", "2a", 0, 0, 0], ["Pd", "4i", 0.0925, 0, 0.4522], ["Pd", "4i", 0.1825, 0, 0.9132], ["Pd", "4i", 0.3619, 0, 0.8151], ["Pd", "4i", 0.4528, 0, 0.2701]], "relaxed_in": "r²SCAN", "starting_structure": "a calculated one from the Alexandria database"}, "values": {"sites": {"Mo": {"Vzz_1e21_V_per_m2": 1.87, "asymmetry": 0.46, "isotope": "95Mo", "quadrupole_coupling_size_MHz": 0.995, "highest_NQR_line_MHz": 0.287}, "Cr": {"Vzz_1e21_V_per_m2": -1.04, "asymmetry": 0.96, "Vzz_axis": "at 44° to its shortest bond (to Pd)", "isotope": "53Cr", "quadrupole_coupling_size_MHz": 3.77, "highest_NQR_line_MHz": 2.16}, "Pd1": {"Vzz_1e21_V_per_m2": 2.58, "asymmetry": 0.53, "isotope": "105Pd", "quadrupole_coupling_size_MHz": 41.1, "highest_NQR_line_MHz": 11.8}, "Pd2": {"Vzz_1e21_V_per_m2": 2.67, "asymmetry": 0.18, "isotope": "105Pd", "quadrupole_coupling_size_MHz": 42.6, "highest_NQR_line_MHz": 12.7}, "Pd3": {"Vzz_1e21_V_per_m2": -4.63, "asymmetry": 0.97, "isotope": "105Pd", "quadrupole_coupling_size_MHz": 74.0, "highest_NQR_line_MHz": 19.7}, "Pd4": {"Vzz_1e21_V_per_m2": 3.71, "asymmetry": 0.15, "isotope": "105Pd", "quadrupole_coupling_size_MHz": 59.1, "highest_NQR_line_MHz": 17.7}}}, "ground_state": {"method": "r²SCAN", "program": "our DFT code", "energy_above_hull_meV_per_atom": 26, "magnetic_order": "antiferromagnetic"}, "notes_on_the_results": {"notes": ["By Löwdin's projections, Cr's d orbitals hold 4.85 electrons, and dxy + dx²−y² − (dxz + dyz)/2 − dz² is −0.08, with z along the axis of Vzz. These counts move charge from anions to cations, so they compare only between sites with like neighbours, and to about 0.03 electron. A positive imbalance makes Vzz more positive, but uneven p orbitals, which aren't counted, often outweigh it.", "The gradient at Pd1, Pd2, Pd3 and Pd4 is what is left of large parts that cancel. In our repeats of gradients over 0.3 × 10²¹ V/m² that passed our other checks, our DFT code's and VASP's sizes differed by over a quarter at 3 of 36 sites of Pd and 12 of 55 of Pt.", "At Mo, Pd1, Pd2, Pd3 and Pd4, a coarser mesh of k-points may change the gradient by up to a quarter, or by 0.04 × 10²¹ V/m² where it is small.", "Where the asymmetry is near 1, Vzz's sign and axis say little."]}, "run_times": {"this_property": ["Our DFT code, r²SCAN single point with electric field gradients (22 atoms, 648 k-points, spin-polarised): 1.9 min on 32 vCPUs (AMD EPYC).", "Our DFT code, r²SCAN single point with electric field gradients (22 atoms, 288 k-points, spin-polarised): 2.1 min on 16 vCPUs (AMD EPYC).", "Our DFT code, r²SCAN single point (22 atoms, 288 k-points, spin-polarised): 2.8 min on 16 vCPUs (AMD EPYC).", "Together these used 2.3 vCPU-hours."]}}